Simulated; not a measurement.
{"formula": "SrCa2RhO5", "space_group": "Immm", "property": "phonon spectrum", "method": {"name": "harmonic phonons by finite displacements in r²SCAN", "program": "Our DFT code for the forces and phonopy 4.13 for the interpolation, with our own scripts for the force constants and sums", "known_error": "In our tests of r²SCAN, 11 of 136 crystals with a measured structure had an imaginary mode, and in 7 crystals whose lowest mode was at 20i to 73i cm⁻¹, VASP's lay within 9 cm⁻¹ of it."}, "notes": ["The force constants are from frozen waves at 6 distinct wavevectors, on a superlattice that is at least 13 Å across.", "In its magnetic state the force constants repeat in a cell 2 times the primitive one, in which modes are counted.", "The modes are counted in a larger cell than the crystal's primitive one, and each wave holds several of the crystal's own. So Γ, the zone's boundary and a wave that doubles the cell are here the larger cell's, and no frequency counts as the crystal's value at one of those.", "A negative frequency is an imaginary one.", "Wavevectors q are in the reciprocal axes of the conventional cell.", "The remaining notes are on the crystal's structure and ground state.", "r²SCAN can choose the wrong magnetic order, or give one to a crystal that really has none."], "caution": "Some of these results are doubtful; see the notes after them.", "values": {"has_imaginary_modes": true, "most_imaginary_frequency_cm-1": -106, "most_imaginary_at": "q = (0, 1/2, 1/2), in the larger cell", "highest_frequency_cm-1": 918, "dispersion_in_the_larger_cell_cm-1": {"(ζ, 0, 0)": {"ζ = 0": [-61, 0, 0, 0, 40, 92, 96, 117, 118, 120, 131, 168, 176, 178, 183, 184, 184, 189, 190, 205, 214, 236, 253, 255, 258, 258, 262, 266, 278, 293, 294, 296, 301, 310, 325, 328, 330, 356, 359, 379, 380, 387, 417, 432, 501, 502, 536, 555, 563, 569, 574, 620, 783, 866], "ζ = 1/2*": [-102, 34, 71, 92, 98, 100, 114, 115, 121, 122, 139, 156, 161, 161, 186, 186, 202, 212, 215, 217, 229, 242, 245, 246, 247, 248, 250, 269, 287, 288, 292, 296, 308, 315, 332, 332, 339, 340, 343, 370, 380, 395, 420, 444, 506, 508, 515, 571, 586, 602, 615, 618, 785, 868], "ζ = 1": [-61, 32, 77, 79, 94, 96, 108, 113, 118, 125, 132, 168, 176, 178, 180, 181, 186, 189, 198, 208, 214, 225, 236, 255, 255, 258, 258, 265, 278, 278, 280, 293, 295, 310, 328, 329, 337, 356, 359, 380, 411, 422, 428, 432, 501, 534, 536, 554, 563, 574, 636, 646, 784, 866]}, "(0, ζ, 0)": {"ζ = 0": [-61, 0, 0, 0, 40, 92, 96, 117, 118, 120, 131, 168, 176, 178, 183, 184, 184, 189, 190, 205, 214, 236, 253, 255, 258, 258, 262, 266, 278, 293, 294, 296, 301, 310, 325, 328, 330, 356, 359, 379, 380, 387, 417, 432, 501, 502, 536, 555, 563, 569, 574, 620, 783, 866], "ζ = 1/2*": [-102, 34, 71, 92, 98, 100, 114, 115, 121, 122, 139, 156, 161, 161, 186, 186, 202, 212, 215, 217, 229, 242, 245, 246, 247, 248, 250, 269, 287, 288, 292, 296, 308, 315, 332, 332, 339, 340, 343, 370, 380, 395, 420, 444, 506, 508, 515, 571, 586, 602, 615, 618, 785, 868], "ζ = 1": [-61, 32, 77, 79, 94, 96, 108, 113, 118, 125, 132, 168, 176, 178, 180, 181, 186, 189, 198, 208, 214, 225, 236, 255, 255, 258, 258, 265, 278, 278, 280, 293, 295, 310, 328, 329, 337, 356, 359, 380, 411, 422, 428, 432, 501, 534, 536, 554, 563, 574, 636, 646, 784, 866]}, "(0, 0, ζ)": {"ζ = 0": [-61, 0, 0, 0, 40, 92, 96, 117, 118, 120, 131, 168, 176, 178, 183, 184, 184, 189, 190, 205, 214, 236, 253, 255, 258, 258, 262, 266, 278, 293, 294, 296, 301, 310, 325, 328, 330, 356, 359, 379, 380, 387, 417, 432, 501, 502, 536, 555, 563, 569, 574, 620, 783, 866], "ζ = 1/2*": [-68, 33, 44, 64, 93, 96, 97, 108, 115, 122, 133, 164, 173, 176, 179, 179, 179, 196, 203, 203, 211, 235, 251, 254, 257, 258, 260, 260, 273, 281, 284, 294, 306, 320, 332, 333, 336, 343, 356, 381, 401, 408, 418, 430, 502, 515, 536, 564, 565, 572, 586, 640, 783, 866], "ζ = 1": [-61, 32, 77, 79, 94, 96, 108, 113, 118, 125, 132, 168, 176, 178, 180, 181, 186, 189, 198, 208, 214, 225, 236, 255, 255, 258, 258, 265, 278, 278, 280, 293, 295, 310, 328, 329, 337, 356, 359, 380, 411, 422, 428, 432, 501, 534, 536, 554, 563, 574, 636, 646, 784, 866]}}, "density_of_states": {"bin_width_cm-1": 50, "percent_of_modes": [1, 8, 11, 11, 12, 16, 9, 7, 5, 0, 6, 6, 3, 0, 0, 0, 1, 2, 1], "percent_imaginary": 1.7}, "mean_frequency_cm-1": null, "zero_point_energy_meV_per_atom": null, "vibrational_entropy_J_per_K_mol_atoms": null, "isochoric_heat_capacity_J_per_K_mol_atoms": null}, "structure": {"cell": {"a": 3.717, "b": 5.712, "c": 11.269}, "sites": [["Sr", "2a", 0, 0, 0], ["Ca", "4j", 0.5, 0, 0.2865], ["Rh", "2c", 0.5, 0.5, 0], ["O", "2d", 0.5, 0, 0.5], ["O", "8l", 0, 0.2428, 0.3678]], "relaxed_in": "r²SCAN", "starting_structure": "a calculated one from the Alexandria database"}, "ground_state": {"method": "r²SCAN", "program": "our DFT code", "energy_above_hull_meV_per_atom": 39, "magnetic_order": "antiferromagnetic"}, "notes_on_the_results": {"notes": ["No Born charges could be had, so the LO–TO splitting is left out near Γ, and the top of each band of modes may be too low. So may the highest frequency, and any gap between the bands may be too wide or not be real.", "There are imaginary modes at 4 of the 6 wavevectors that were calculated. The lowest calculated mode is 106i cm⁻¹ at q = (0, 1/2, 1/2). It has 99% of its kinetic energy on O. O moves furthest. So the crystal would distort at 0 K, unless zero-point motion prevents it. Heat can make such a structure stable, which harmonic phonons can't show.", "At Γ the optical modes are at 61i, 41, 92, 96, 117, 118, 120, 131, 168, 176, 178, 183, 184, 184, 189, 190, 205, 214, 236, 253, 255, 258 (×2), 262, 266, 278, 293, 294, 296, 301, 310, 325, 328, 330, 356, 359, 379, 380, 387, 417, 432, 501, 502, 536, 555, 563, 569, 574, 620, 783 and 866 cm⁻¹.", "On the zone's boundary, where a wave doubles the cell, the lowest mode at each point is 106i cm⁻¹ at q = (0, 1/2, 1/2), 61i cm⁻¹ at q = (0, 0, 1), 12i cm⁻¹ at q = (1/4, 1/4, 1), 24 cm⁻¹ at q = (1/4, 1/4, 1/2) and 37 cm⁻¹ at q = (1/4, 1/4, 0).", "The sums over the modes don't count as values, since they need every mode to be real. With every imaginary mode, which is 1.7% of all, taken as a real one of the same size, the sums over the zone give a mean frequency of 304 cm⁻¹, a zero-point energy of 56.6 meV per atom, and at 298 K an entropy of 22.9 and a heat capacity of 20.4 J/(K·mol of atoms). The lowest gap in the spectrum runs from 445 to 501 cm⁻¹.", "The forces are those of its calculated antiferromagnetic order at 0 K.", "The dispersion's lines are in the reciprocal axes of the conventional cell, and run from Γ up to the wave that doubles the cell in which modes are counted, so each point also has the modes that are folded onto it. A point with * is interpolated, which is least sure for the lowest branches, and can make a real mode imaginary. The moments make some equivalent directions unlike. Each line is only one of those, and its indices don't say which. Without the LO–TO splitting, its longitudinal modes may be too low at ζ = 0, and any interpolated point is less sure.", "The remaining notes are on the crystal's structure and ground state.", "In its magnetic order, a distortion shifts atoms by up to 0.03 Å, which is averaged out in the structure that is given.", "Without a U, the gap in r²SCAN of a compound with moments on an open d shell can be several times too narrow.", "The ground state leaves out spin–orbit coupling, which is strong on Rh, and can change or remove the moments, and with them the order and any gap."]}, "run_times": {"this_property": ["Our DFT code, r²SCAN single point, 144 runs (spin-polarised): from 83 s (36 atoms, 128 k-points) to 6.8 min (72 atoms, 64 k-points) on 16 vCPUs (AMD EPYC), summing to 7.4 h.", "Our DFT code, PBEsol+U single point, 6 runs (36 atoms, 24 k-points, spin-polarised): 27 to 63 s each on 4 vCPUs (AMD EPYC), summing to 4.5 min.", "Our DFT code, PBEsol+U single point, 2 runs (36 atoms, spin-polarised): 27 s (108 k-points) and 31 s (96 k-points) on 16 vCPUs (AMD EPYC).", "Our DFT code, PBEsol+U search for the lowest filling of the orbitals (36 atoms, 9 k-points, spin-polarised, light settings): 4.6 min on 4 vCPUs (AMD EPYC).", "Our DFT code, PBEsol+U relaxation (36 atoms, 42 k-points, spin-polarised, 7 steps): 36 s on 16 vCPUs (AMD EPYC).", "Our DFT code, PBEsol+U single point with band energies, 3 runs (36 atoms, 108 k-points, spin-polarised): from 40 s (bands at 32 k-points) to 62 s (bands at 79 k-points) on 16 vCPUs (AMD EPYC), summing to 2.5 min.", "phonopy, phonon spectrum and thermal properties from given force constants (18 atoms): 3 s on 4 vCPUs (AMD EPYC).", "phonopy, phonon density of states from given force constants (18 atoms): 2 s on 4 vCPUs (AMD EPYC).", "phonopy, phonon dispersion from given force constants (18 atoms): 2 s on 4 vCPUs (AMD EPYC).", "Together these used 120 vCPU-hours."]}}